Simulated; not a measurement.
{"series": "CH3NHCH2CH*, on the clean faces of conductors", "what_changes": "the face", "about": "These values are gathered from the members' own records, and the series may have further members that aren't given here. A pair of members is compared in the methods that have both. The methods disagree on it if two put it in opposite orders, each by more than any stated margin, and it's otherwise too close to tell if one is within that margin. Signs are counted likewise. A percentage is null where the mean size is within the margin. Agreement between methods doesn't show that they're right.", "quantities": [{"quantity": "the energy of 3 CH4(g) + NH3(g) → CH3NHCH2CH* + 4 H2(g), in eV", "methods_and_checks": ["Plane-wave PAW DFT. rev-vdW-DF2 made the structures and vibrations, from starts that learned potentials proposed, and r²SCAN+rVV10, optB88-vdW and RPBE are single points on those structures. optB88-vdW is close kin to rev-vdW-DF2, so their agreement shows little, and RPBE has no dispersion, so it binds large fragments too weakly. A star marks what is adsorbed. Each fragment is alone in its cell on a clean face, where a film that grows is crowded and rough. Energies are electronic, with no zero-point energy unless they say so. Against 9 binding energies of H, O and small molecules on Ru, Rh and Ir, derived from measurements, the mean absolute error was 0.33 eV (29% of the mean size) in rev-vdW-DF2, 0.49 (43%) in r²SCAN+rVV10, 0.33 (29%) in optB88-vdW and 0.29 (25%) in RPBE. In rev-vdW-DF2, all of them were too strong. RPBE's error is mostly that of NH₃ and two alkanes, which it binds too weakly or not at all. In rev-vdW-DF2, 7 differences between them of over 0.2 eV (0.61 on average) were 25% off, and 100% had the right sign. So rev-vdW-DF2 missed our pass mark (0.2 eV and 25%, with differences under 50% off and 85% right in sign). Trends between faces are barely tested. No measured case had a halogen, a precursor or a large ligand, or was on Mo or a compound."], "members": [{"member": "Ni(111)", "rev-vdW-DF2": 2.2, "r²SCAN+rVV10": 2.41, "optB88-vdW": 2.22, "RPBE": 3.89}, {"member": "NiSi(111)", "rev-vdW-DF2": 1.38, "r²SCAN+rVV10": 1.43, "optB88-vdW": 1.38, "RPBE": 2.89}], "agreement": {"margin": 0.05, "all methods but RPBE": {"on_each_member's_sign": {"agree": 2, "disagree": 0}, "on_each_pair's_order": {"agree": 1, "disagree": 0}}, "all methods": {"on_each_member's_sign": {"agree": 2, "disagree": 0}, "on_each_pair's_order": {"agree": 1, "disagree": 0}}, "r²SCAN+rVV10 against rev-vdW-DF2": {"on_each_member's_sign": {"agree": 2, "disagree": 0}, "on_each_pair's_order": {"agree": 1, "disagree": 0}, "mean_difference": 0.13, "mean_absolute_difference_as_percent_of_the_mean_size": 7.3, "mean_absolute_difference_in_changes_between_members_as_percent_of_their_mean_size": 19.5}, "optB88-vdW against rev-vdW-DF2": {"on_each_member's_sign": {"agree": 2, "disagree": 0}, "on_each_pair's_order": {"agree": 1, "disagree": 0}, "mean_difference": 0.01, "mean_absolute_difference_as_percent_of_the_mean_size": 0.6, "mean_absolute_difference_in_changes_between_members_as_percent_of_their_mean_size": 2.4}, "RPBE against rev-vdW-DF2": {"on_each_member's_sign": {"agree": 2, "disagree": 0}, "on_each_pair's_order": {"agree": 1, "disagree": 0}, "mean_difference": 1.6, "mean_absolute_difference_as_percent_of_the_mean_size": 89.4, "mean_absolute_difference_in_changes_between_members_as_percent_of_their_mean_size": 22.0}}}]}